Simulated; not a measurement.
{"formula": "In2Te3", "space_group": "R-3m", "property": "Seebeck coefficient against doping and temperature", "of": {"carriers": "electrons"}, "method": {"name": "Boltzmann equation at a constant relaxation time, on HSE06's bands with spin–orbit coupling, as our own script fitted them to its levels and r²SCAN's", "program": "The DFT code and BoltzTraP2 26.3.1", "known_error": "In our tests on five undoped semimetals at 300 K, it had the wrong sign in two, and missed the measured coefficients by 8 to 79 μV/K, while it gave another, Fe₂VAl, a false gap of about 1 eV. In later tests with the DFT code on ScAs and WSi₂, whose bands overlap by over 1 eV, it had the right signs, and missed their small coefficients by up to 7 μV/K. Our only test on a doped crystal whose bands overlap by over 0.1 eV in r²SCAN was Cu₃SbSe₄, which is really a semiconductor, and there it missed measured coefficients by up to 370 μV/K. Our checks add no k-points between the lines that a note describes, so a value can occasionally be off by several times what they show, above all where many bands cross near an edge, as in a supercell."}, "notes": ["Each mass is that of one parabolic band with as many electrons and the same conductivity or Seebeck coefficient. Those are of the electrons alone, and count the undoped crystal's own among them.", "The values without an axis are for grains of all orientations side by side.", "While one sign of carrier conducts, the coefficient depends on how the relaxation time changes with energy, and not on its length. The second set of values has scattering in proportion to the density of states, which in doped crystals missed measurements by more, nearly always falling short, and sometimes had the wrong sign. Among undoped semimetals it had the measured sign in CoSi, NbP, NbAs, TaAs and ScAs, but on r²SCAN's bands not in Fe₂VAl.", "Doping only moves the Fermi level in the static crystal's bands, which is crude at 10²¹ per cm³. Phonon drag and polarons are left out, and whether the crystal can be so doped or so heated isn't calculated.", "The remaining notes are on the crystal's structure and ground state.", "A real form can lie above another if it is made at high pressure or temperature. DFT can also misrank two forms, as r²SCAN puts rutile above anatase, and hcp Co above bcc."], "caution": "Some of these results are doubtful; see the notes after them.", "values": {"net_doping_per_cm3": [1e+18, 1e+19, 1e+20, 1e+21], "seebeck_coefficient_microvolt_per_K": {"300 K": [8, 8, 8, -6], "600 K": [11, 11, 10, -11], "900 K": [8, 8, 7, -15]}, "seebeck_coefficient_with_scattering_by_density_of_states_microvolt_per_K": {"300 K": [10, 10, 10, -27], "600 K": [4, 3, 2, -27], "900 K": [-9, -10, -11, -29]}, "seebeck_coefficient_by_axis_microvolt_per_K": {"a": {"300 K": [-2, -2, -3, -18], "600 K": [-8, -8, -10, -33], "900 K": [-17, -18, -20, -44]}, "c": {"300 K": [18, 18, 20, 19], "600 K": [30, 30, 32, 32], "900 K": [36, 36, 38, 41]}}, "conductivity_over_relaxation_time_1e18_per_ohm_m_s": {"300 K": [110, 110, 110, 100], "600 K": [110, 110, 110, 110], "900 K": [120, 110, 110, 120]}, "conductivity_over_relaxation_time_by_axis_1e18_per_ohm_m_s": {"a": {"300 K": [83, 83, 83, 100], "600 K": [86, 86, 86, 110], "900 K": [90, 91, 92, 110]}, "c": {"300 K": [170, 170, 170, 100], "600 K": [170, 170, 160, 110], "900 K": [160, 160, 160, 120]}}, "undoped_seebeck_coefficient_microvolt_per_K": {"300 K": 8, "600 K": 11, "900 K": 8}, "undoped_seebeck_coefficient_with_scattering_by_density_of_states_microvolt_per_K": {"300 K": 10, "600 K": 4, "900 K": -9}, "undoped_seebeck_coefficient_by_axis_microvolt_per_K": {"a": {"300 K": -2, "600 K": -8, "900 K": -17}, "c": {"300 K": 18, "600 K": 30, "900 K": 36}}, "undoped_conductivity_over_relaxation_time_1e18_per_ohm_m_s": {"300 K": 110, "600 K": 110, "900 K": 120}, "undoped_conductivity_over_relaxation_time_by_axis_1e18_per_ohm_m_s": {"a": {"300 K": 83, "600 K": 86, "900 K": 90}, "c": {"300 K": 170, "600 K": 170, "900 K": 160}}, "undoped_carriers_of_each_sign_per_cm3": {"300 K": 6.4e+20, "600 K": 6.6e+20, "900 K": 7e+20}, "fermi_level_above_the_conduction_band_bottom_eV": {"300 K": [0.54, 0.54, 0.55, 0.7], "600 K": [0.54, 0.54, 0.56, 0.7], "900 K": [0.54, 0.54, 0.56, 0.71]}, "conductivity_mass_in_electron_masses": {"300 K": [0.25, 0.25, 0.25, 0.31], "600 K": [0.25, 0.25, 0.26, 0.32], "900 K": [0.26, 0.27, 0.27, 0.33]}, "seebeck_mass_in_electron_masses": {"300 K": [0.31, 0.31, 0.33, 0.53], "600 K": [0.35, 0.35, 0.36, 0.53], "900 K": [0.4, 0.4, 0.41, 0.52]}, "highest_power_factor_over_relaxation_time_1e10_W_per_m_K2_s": {"300 K": null, "600 K": 1.3, "900 K": 2.7}, "doping_at_that_power_factor_per_cm3": {"300 K": null, "600 K": 1e+21, "900 K": 1e+21}, "seebeck_coefficient_at_that_power_factor_microvolt_per_K": {"300 K": null, "600 K": -11, "900 K": -15}, "overlap_of_these_bands_eV": 0.7}, "structure": {"cell": {"a": 4.265, "c": 29.464}, "sites": [["In", "6c", 0, 0, 0.3998], ["Te", "3a", 0, 0, 0], ["Te", "6c", 0, 0, 0.2163]], "relaxed_in": "r²SCAN+rVV10", "starting_structure": "a calculated one from the Materials Project"}, "ground_state": {"method": "r²SCAN+rVV10", "program": "dft", "energy_above_hull_meV_per_atom": 50, "magnetic_order": "none"}, "notes_on_the_results": {"notes": ["The bands are r²SCAN's, corrected by a fit to HSE06's own levels at 54 k-points. Near the edges the fit misses a point that is left out of it by about 7 meV, on average.", "The bands have an overlap of 0.70 eV. A narrow gap or an overlap can change much with the method, and these results with it. HSE06 was made self-consistent on a thin k-mesh, which can widen a narrow gap by about 0.05 eV.", "Within 0.3 eV of their bottom, the conduction bands have minima at a point near k = (0.47, 0.05, 0.51) (6 valleys). Here k is in the reciprocal axes of the conventional cell. Valleys with a barrier of under 15 meV between them count as one. Where two bands cross, the interpolation can make the crossing look like a valley.", "The sums count the calculated bands' states within 1.2 eV of the band edges, with BoltzTraP2's limit on the Fermi function's argument (fd._FD_XMAX) set to 60. For the second set, our script finds the mean squared velocity at each energy in bins of 0.005 meV, on up to eight randomly shifted k-meshes.", "BoltzTraP2 interpolated the bands from 3,976 k-points that symmetry leaves distinct, and misses further points near the edges by about 2 meV. The crystal's lattice planes lie up to 9.8 Å apart, so each k-point near a band edge was put on a line of 16 across the zone, at right angles to those planes. As a check, the sums were repeated with lines of half as many, and with a Fourier series that is smoother from one line to the next, and on a coarser mesh of the interpolated bands, each time with other random shifts. That changes the given tables of Seebeck coefficients and conductivities by 1% or less, with a coefficient's size taken as at least 86 μV/K and at most 500. Any that it changes by over 5%, or doesn't give, is null, as is an axis's coefficient wherever its conductivity is. So is any mass or power factor that rests on one, or itself changes by over 10%, or whose best doping isn't settled.", "If the real crystal has a gap, even HSE06 may leave it too narrow or closed, since the structure was relaxed without one, which can move the bonds that set it.", "The undoped crystal's own electrons and holes change the coefficient by 10 μV/K or more up to 10²⁰ per cm³ at 300 K, up to 10²¹ at 600 K and up to 10²¹ at 900 K, and the second set's often at heavier doping and lower temperature too. Those values, of which some even have their sign reversed, hang on the overlap, and on giving electrons and holes the same relaxation time.", "The undoped values hang on the overlap, and the coefficient above all on the assumption that electrons and holes have the same relaxation time. At 900 K the two sets disagree even in its sign, so the bands alone don't settle it.", "The highest power factor is sought among the dopings of 10¹⁷ to 10²¹ per cm³ that give the coefficient the carriers' own sign, and leave the Fermi level within 0.5 eV of the overlap. At 600 and 900 K it is still rising at one of those limits. At 600 and 900 K its coefficient is under 100 μV/K in size, so the carriers' own conduction of heat would leave a poor thermoelectric.", "The remaining notes are on the crystal's structure and ground state.", "The crystal lies 50 meV per atom above another structure of this formula, one from our own calculations in space group Cc."]}, "run_times": {"this_property": ["r²SCAN single point, 2 runs (5 atoms): 6 s (64 k-points) and 12 s (722 k-points) on 4 vCPUs.", "r²SCAN single point with band energies, 3 runs (5 atoms, 392 k-points): from 9 s (bands at 11 k-points) to 17 s (bands at 180 k-points) on 4 vCPUs (AMD EPYC), summing to 36 s.", "r²SCAN single point with band energies (5 atoms, 392 k-points, bands at 543 k-points): 10 s on 16 vCPUs (AMD EPYC).", "r²SCAN+SOC single point with band energies, 28 runs (5 atoms, 432 k-points): from 7 s (bands at 4 k-points) to 38 s (bands at 190 k-points) on 16 vCPUs, summing to 11 min.", "Gaussian-process model of a hybrid's correction to the bands, 3 runs: 2 to 3 s each on 4 vCPUs (AMD EPYC), summing to 8 s.", "HSE06+SOC single point with band energies, 2 runs (5 atoms, 32 k-points, light settings): 4.7 min (bands at 20 k-points) and 6.3 min (bands at 26 k-points) on 16 vCPUs (AMD EPYC).", "BoltzTraP2, band interpolation and Boltzmann transport, 3 runs (5 atoms, 9 bands): from 2.6 min (2,835 irreducible k-points) to 5.6 min (3,976 irreducible k-points) on 16 vCPUs, summing to 13 min.", "BoltzTraP2, band interpolation and Boltzmann transport (5 atoms, 9 bands, 3,976 irreducible k-points): 2.7 min on 4 vCPUs (AMD EPYC).", "BoltzTraP2, band interpolation and search for valleys (5 atoms, 9 bands, 765 irreducible k-points): 40 s on 4 vCPUs (AMD EPYC).", "Together these used 9.7 vCPU-hours."]}}